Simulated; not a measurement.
{"formula": "SrMgSF2", "space_group": "P4mm", "property": "second-order optical susceptibility", "method": {"name": "r²SCAN perturbation theory to third order, for the electrons at low frequency with the ions held", "program": "The DFT code, with our own scripts for the figures over directions", "known_error": "In our tests on 17 crystals with gaps over 1.5 eV in r²SCAN, a main entry was typically 15% from the one measured with infrared light and at worst 3 times it, in NaNO₂, and small entries were far rougher."}, "notes": ["The response has local fields but no excitons, and keeps r²SCAN's own gap, which is about 4.0 eV on its k-mesh, though a mesh can miss the band edges.", "d is half of χ⁽²⁾, in Voigt's notation with x, y and z along a, b and c. Symmetry, and Kleinman's at low frequency, gives the entries that aren't listed, and all change sign in the inverted crystal.", "A powder's d is Kurtz and Perry's root mean square over orientations, which ignores phase matching. The largest d is a size, without its sign.", "Miller's ratio is the powder's d over the cube of the mean linear susceptibility.", "The remaining notes are on the crystal's structure and ground state.", "The gap in r²SCAN is typically 20 to 30% too narrow, by our tests."], "structure": {"cell": {"a": 3.948, "c": 5.602}, "sites": [["Sr", "1a", 0, 0, 0], ["Mg", "1b", 0.5, 0.5, 0.4005], ["S", "1b", 0.5, 0.5, 0.8298], ["F", "2c", 0.5, 0, 0.3096]], "relaxed_in": "r²SCAN", "starting_structure": "a calculated one from the Alexandria database"}, "values": {"powder_d_pm_per_V": 0.89, "largest_d_with_pump_and_harmonic_polarised_alike_pm_per_V": 1.61, "light_polarised_for_that_d": "along c", "d_pm_per_V": {"d33": 1.61, "d31": -0.82}, "refractive_indices_for_light_polarised": {"across c": 1.784, "along c": 1.677}, "miller_ratio_pm_per_V": 0.101}, "ground_state": {"method": "r²SCAN", "program": "dft", "energy_above_hull_meV_per_atom": 78, "magnetic_order": "none"}, "run_times": {"this_property": ["r²SCAN DFPT Raman tensors and χ⁽²⁾ with their ground state (5 atoms, 48 k-points, 320-point k-mesh for the density and further k-points of its own for the field's response): 23 s on 16 vCPUs (Intel Xeon)."]}}